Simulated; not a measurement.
{"title": "A matched pair for the selective deposition of Mo: Mo(NMe₂)₄, with no inhibitor, on Pt(111) and on SiO₂", "precursor": "Mo(NMe₂)₄ [tetrakis(dimethylamido)molybdenum]", "co-reactant": "H₂ [hydrogen]", "series": ["Selective deposition: Mo(NMe₂)₄ [tetrakis(dimethylamido)molybdenum], with no inhibitor, on two surfaces. The first is each member in turn, and the second is amorphous SiO₂ with 4.1 OH per nm²", "Selective deposition: each precursor, with no inhibitor, on two surfaces. The first is bare Pt(111), and the second is amorphous SiO₂ with 4.1 OH per nm²"], "method": "Plane-wave PAW DFT, on periodic slabs. Learned potentials quenched any glass and proposed the poses and paths, and r²SCAN+rVV10 refined the lowest, so it gives the structures, bond lengths and charges. The other functionals' energies are single points on those structures, with hybrids only where the slab has a gap. A lower pose or path may exist, and only a few sorts of first reaction were searched.", "known_errors": "Such calculations failed our test of whether they predict a measured selectivity. A kinetic rule, which we fixed beforehand, turned their energies into a call of growth on one surface, on the other, or with no selectivity. It was right for 22 of 50 published cases (44%), where always saying “no selectivity” is right for 25. Of the 25 selective cases it got 6 and had 3 backwards, and it called 9 of the other 25 selective. Where all the functionals agreed it was right for 19 of 38. On 24 further cases it got 11, as does that same guess. This tests the slabs, the energies and that rule together, and says nothing of any one energy's accuracy. The simpler comparisons of rates that are given here weren't tested themselves, and neither they nor the methods' agreement should be read as a forecast of whether or where a film grows. Each surface is one small, ideal patch, which is taken to stay as it is. A rate is that of the most reactive site that was found, however scarce, so a face with few such sites can seem as reactive as one with many. Steps, grain boundaries, dirt, later reactions, the precursor's decomposition in the gas and the growth of nuclei are left out, so a ratio of first steps' rates isn't a film's selectivity. This method's transition states missed our check against measurements: r²SCAN+rVV10 put 18 of 19, mostly of small molecules on silicon and metals, lower against the gas than experiments do, and was off by 0.38 eV on average (76% of their mean size, or 3.7 decades in a rate at 250 °C), and rev-vdW-DF2 by 0.30 eV (59%). A second check judged r²SCAN+rVV10's mean errors by pass marks that we fixed beforehand. Its measurements are mostly of small molecules, and its desorptions mostly of weakly bound ones, near 200 K. The 55 free-energy barriers to desorption from metals were 22% off, mostly too high, which passes, but is no better than guessing one value for all (rev-vdW-DF2 was 30% off, mostly too low, and misses). Without Au and Ag r²SCAN+rVV10's error is 32%, which would miss. The 31 on bare oxides and graphite were 18% off, which passes (rev-vdW-DF2 was 29% off, and misses). The 20 prefactors of desorption were 1.5 decades off, mostly too high, which only just passes, but is no better than guessing one value for all. The 16 free-energy barriers to a first reaction on metals were 26% off, mostly too low, which misses (rev-vdW-DF2 was 26% off, mostly too low, and misses). The 14 free-energy barriers to a layer's decomposition on metals were 51% off, mostly too high, which misses, and is no better than guessing one value for all (rev-vdW-DF2 was 50% off, and misses). The worst was four times too high, in a perfect layer that left its fragments no free site, and 3 more layers gave no value. The 10 chances that a precursor reacts at a collision were 4.2 decades off, too high in 8, which misses, and is no better than guessing one value for all (rev-vdW-DF2 was 4.0 decades off, too high in 8, and misses). About half of those references are our estimates from the dose that saturates a face, whereas the calculation is for its best site. The 12 chances that H₂ or CH₄ reacts at a collision with a metal were 1.6 decades off, too high in 12, which passes (rev-vdW-DF2 was 1.0 decades off, too high in 10, and passes). The 43 full layers' densities were 27% off, which misses. On metals the outcome was right for 42 of 43 molecules that react on heating, and 18 of 27 that leave whole, which misses. Another 5 of its slowest cases hadn't ended. No rate was checked for a precursor of Mo, Ru or Hf, on a native oxide, or for any precursor on a layer. The SiO₂ slab isn't in its lowest form. The values here count from the slab as it was prepared, unless they say otherwise.", "definitions": "Energies are electronic ones, in eV, with no zero-point term. A binding energy, a top and a reaction energy count from the surface and the molecule apart, and are negative where they lie lower. A reaction's top is its highest saddle, or what stands in for one, and its products may lie higher still. Its barrier is that top above the whole molecule's bound state, as it's given. No barrier was searched between that state and the gas or a path's start, so the desorption barrier is taken as the binding's size. A reaction's values are those of the site where its path was followed, and its product may lie lower at another. A table of the fastest reaction's rates takes each method's own fastest at each temperature. A star marks what is bound to the surface, and ·H a molecule or ligand that has taken up a hydrogen.", "rates": {"about": "Rates are by transition-state theory, from each named method's energies on r²SCAN+rVV10's structures, with a value for each temperature. The spread is the range of the methods' logarithms. rev-vdW-DF2 and optB88-vdW are close kin, so their agreement shows little. Gases are ideal, with their translation, rigid rotation, symmetry number and spin. Calculated vibrations are r²SCAN+rVV10's harmonic ones, of the whole molecule and of the surface's light atoms that it engages. A small imaginary one counts as real, and any under 50 cm⁻¹ is raised to that. Estimated vibrations come from a rule of ours, which turns a gas's rigid motions into soft vibrations and is fitted to calculated ones, so their prefactors are only typical ones. On 919 calculated states, most of them outside that fit, it misses the free energy's thermal part by 12% on average (about 13-fold in a rate at 280 °C), and by far more with bulky ligands, so it's shifted to match a like calculated state where there is one. Every site is taken to cover 0.2 nm², to match the calculated one, to ignore its neighbours and to trap each molecule that strikes it while it's empty. Desorption follows from that by detailed balance. “At once” marks a constant over kT/h, about 10¹³ s⁻¹, where this theory fails and no spread is given. A reaction's rate is how fast an unreacted site is converted for good, if that were its only reaction. A product can fall back until its by-product leaves, or until a further step uses it up, which is assumed to take a second. Only the time that a site spends unreacted is counted, so a rate can exceed that step's. A reaction with no barrier, whose product lies below the bound molecule, is taken straight from the gas, with no wait as that molecule, so its rate is an upper limit. An H atom that splits off an arriving molecule on a metal is assumed not to return. The rate includes the wait for a molecule, so it can't exceed the collisions, and methods that all reach that limit may still differ on the barrier. Tunnelling, other conformers and a weakly bound molecule's free gliding are left out, so the spread isn't the whole error. These are single steps on an ideal face, and not rates of growth.", "celsius": [150, 250, 350], "pressures_Pa": {"precursor": 10, "co-reactant": 100}}, "surfaces": {"Pt(111)": {"is": "bare Pt(111)", "work_function_eV": {"r²SCAN+rVV10": 5.82}}, "SiO₂": {"is": "amorphous SiO₂ with 4.1 OH per nm²", "note": "This is one patch of 1.5 nm² of one glass, whose sites differ from each other and from other patches'. It has strained small rings, and hollows about 5 Å deep.", "slab's_band_edges_from_the_vacuum_eV": {"r²SCAN+rVV10": {"highest_filled": -8.15, "lowest_empty": -1.93}, "HSE06-D3(BJ)": {"highest_filled": -9.09, "lowest_empty": -1.75}}}}, "precursor_on_the_clean_surfaces": {"Pt(111)": {"cell": "1.07 nm², 64 atoms before the gas, 3×3 k-points and 570 eV", "whole_molecule": {"held_by": "3 bonds between its Mo and the face's Pt and 2 bonds between its N and the face's Pt", "shortest_distances_Å": {"its Mo to the face's Pt": 2.61, "its N to the face's Pt": 2.09}, "its_most_stretched_bond": "Mo–N, by 19%", "bader_charge_of_the_bound_molecule_e": 0.73, "binding_energy_eV": {"r²SCAN+rVV10": -4.33, "rev-vdW-DF2": -3.52, "optB88-vdW": -3.67, "spread": "0.81 eV (19%)"}, "vibrations": "calculated", "desorption": {"log10_prefactor_per_second_at_250_C": 23.1, "log10_rate_constant_per_second": {"r²SCAN+rVV10": [-27.0, -17.4, -10.9], "rev-vdW-DF2": [-17.3, -9.6, -4.3], "optB88-vdW": [-19.1, -11.0, -5.5], "spread": [9.7, 7.8, 6.6]}}}, "fastest_reaction_by_r²SCAN+rVV10_at_250_C": {"equation": "Mo(NMe₂)₄ → C₈H₂₃MoN₄* + H*, by C–H scission", "doubts": ["Some of these results are doubtful; see the notes after them."], "sort": "scission of one of its C–H bonds", "lengths_at_its_top_Å": {"C–H, parting": 1.72}, "bader_charge_of_the_gas's_atoms_at_its_end_e": 0.78, "barrier_eV": {"r²SCAN+rVV10": 0.86, "rev-vdW-DF2": 0.81, "optB88-vdW": 0.83, "spread": "0.05 eV (6%)"}, "top_eV": {"r²SCAN+rVV10": -3.46, "rev-vdW-DF2": -2.71, "optB88-vdW": -2.83, "spread": "0.75 eV (22%)"}, "reaction_energy_eV": {"r²SCAN+rVV10": -4.24, "rev-vdW-DF2": -3.41, "optB88-vdW": -3.52, "spread": "0.83 eV (20%)"}, "vibrations": "calculated and estimated", "log10_prefactor_per_second_at_250_C": 14.0, "notes_on_the_results": {"doubts": ["By r²SCAN+rVV10 at 250 °C its H could return within a second, so its rate holds only if that H is carried off."]}}, "log10_rate_of_the_fastest_reaction_per_site_per_second": {"r²SCAN+rVV10": [4.2, 4.1, 4.1], "rev-vdW-DF2": [4.2, 4.1, 4.1], "optB88-vdW": [4.2, 4.1, 4.1], "spread": [0.0, 0.0, 0.0]}, "other_reactions": [{"equation": "Mo(NMe₂)₄ → Mo(NMe₂)₃* + NMe₂*", "doubts": ["Some of these results are doubtful; see the notes after them."], "r²SCAN+rVV10": {"top_eV": -3.73, "reaction_energy_eV": -4.17}, "notes_on_the_results": {"doubts": ["At 250 °C its product mostly falls back.", "One of its bonds parts where no saddle was located, so its saddle is that of another stage.", "On its path the molecule comes near its periodic image, so the values include that contact.", "Its reaction energy is that of a lower form of the product, to which no way was calculated."]}}]}, "SiO₂": {"cell": "1.45 nm², 101 atoms before the gas, 1×1 k-points and 540 eV", "whole_molecule": {"held_by": "2 hydrogen bonds between its N and the face's H", "shortest_distances_Å": {"its N to the face's H": 1.6}, "bader_charge_of_the_bound_molecule_e": 0.19, "binding_energy_eV": {"r²SCAN+rVV10": -1.38, "rev-vdW-DF2": -1.27, "optB88-vdW": -1.58, "HSE06-D3(BJ)": -1.42, "ωB97M-V": -1.3, "spread": "0.31 eV (22%)"}, "vibrations": "calculated", "desorption": {"log10_prefactor_per_second_at_250_C": 19.6, "log10_rate_constant_per_second": {"r²SCAN+rVV10": [4.1, 7.1, 9.1], "rev-vdW-DF2": [5.4, 8.1, 10.0], "optB88-vdW": [1.8, 5.2, 7.5], "HSE06-D3(BJ)": [3.7, 6.7, 8.8], "ωB97M-V": [5.1, 7.9, 9.8], "spread": [3.6, 2.9, 2.5]}}}, "fastest_reaction_by_r²SCAN+rVV10_at_250_C": {"equation": "O–H* + Mo(NMe₂)₄ → O–Mo(NMe₂)₃* + HNMe₂", "doubts": ["Some of these results are doubtful; see the notes after them."], "sort": "exchange of its NMe₂ with the face's O–H", "reaction_energy_with_the_by_product_in_the_gas_eV": {"r²SCAN+rVV10": -1.19, "rev-vdW-DF2": -1.06, "optB88-vdW": -1.35, "HSE06-D3(BJ)": -1.28, "ωB97M-V": -1.29, "spread": "0.29 eV (24%)"}, "desorption_barrier_of_the_by_product_eV": {"r²SCAN+rVV10": 0.58, "rev-vdW-DF2": 0.45, "optB88-vdW": 0.6, "HSE06-D3(BJ)": 0.39, "ωB97M-V": 0.6, "spread": "0.21 eV (36%)"}, "vibrations": "calculated", "notes_on_the_results": {"doubts": ["No barrier was found on the path to its product, so its rate is an upper limit."]}}, "log10_rate_of_the_fastest_reaction_per_site_per_second": {"r²SCAN+rVV10": [4.2, 4.1, 4.1], "rev-vdW-DF2": [4.2, 4.1, 4.1], "optB88-vdW": [4.2, 4.1, 4.1], "HSE06-D3(BJ)": [4.2, 4.1, 4.1], "ωB97M-V": [4.2, 4.1, 4.1], "spread": [0.0, 0.0, 0.0]}}}, "co_reactant_on_the_clean_surface": {"Pt(111)": {"cell": "1.07 nm², 64 atoms before the gas, 3×3 k-points and 570 eV", "doubts": ["Some of these results are doubtful; see the notes after them."], "whole_molecule": {"held_by": "no bond or hydrogen bond, going by distances", "shortest_distances_Å": {"its H to the face's Pt": 2.55}, "bader_charge_of_the_bound_molecule_e": -0.01, "binding_energy_eV": {"r²SCAN+rVV10": -0.08, "rev-vdW-DF2": -0.05, "optB88-vdW": -0.07, "spread": "0.03 eV"}, "vibrations": "calculated", "desorption": {"log10_prefactor_per_second_at_250_C": 11.1, "log10_rate_constant_per_second": {"r²SCAN+rVV10": [11.1, 11.1, 11.1], "rev-vdW-DF2": [11.4, 11.4, 11.3], "optB88-vdW": [11.2, 11.2, 11.2], "spread": [0.3, 0.3, 0.2]}}}, "fastest_reaction_by_r²SCAN+rVV10_at_250_C": {"equation": "H₂ → H* + H* (one of its paths)", "doubts": ["Some of these results are doubtful; see the notes after them."], "sort": "a reaction in which its H–H bond parts", "bader_charge_of_the_gas's_atoms_at_its_end_e": -0.01, "reaction_energy_eV": {"r²SCAN+rVV10": -1.05, "rev-vdW-DF2": -0.78, "optB88-vdW": -0.69, "spread": "0.36 eV (34%)"}, "vibrations": "calculated", "notes_on_the_results": {"doubts": ["No barrier was found on the path to its product. By r²SCAN+rVV10 at 250 °C its H could return within a second, so its rate holds only if that H is carried off."]}}, "log10_rate_of_the_fastest_reaction_per_site_per_second": {"r²SCAN+rVV10": [6.3, 6.2, 6.2], "rev-vdW-DF2": [6.3, 6.2, 6.2], "optB88-vdW": [6.3, 6.2, 6.2], "spread": [0.0, 0.0, 0.0]}, "other_reactions": [{"equation": "H₂ → H* + H* (one of its paths)", "doubts": ["Some of these results are doubtful; see the notes after them."], "r²SCAN+rVV10": {"top_eV": -0.06, "reaction_energy_eV": -1.05}, "notes_on_the_results": {"doubts": ["Its saddle is very loose, or another motion's."]}}], "notes_on_the_results": {"doubts": ["The program warned of the electronic state or energy of the bound molecule (unconfirmed nonmagnetic state)."]}}}, "co_reactant_on_what_the_precursor_leaves_at_250_C": {"SiO₂": {"the_fragment": "It's the product of O–H* + Mo(NMe₂)₄ → O–Mo(NMe₂)₃* + HNMe₂. The fragment is taken as given. By r²SCAN+rVV10 at 250 °C and 10 Pa it forms at 10^4.1 s⁻¹ for each site. An atom that is called the face's may be the fragment's.", "cell": "1.45 nm², 128 atoms before the gas, 1×1 k-points and 540 eV", "doubts": ["Some of these results are doubtful; see the notes after them."], "whole_molecule": {"held_by": "2 bonds between its H and the face's Mo", "shortest_distances_Å": {"its H to the face's Mo": 1.76}, "its_most_stretched_bond": "H–H, by 23%", "bader_charge_of_the_bound_molecule_e": -0.16, "binding_energy_eV": {"r²SCAN+rVV10": -0.18, "rev-vdW-DF2": -0.11, "optB88-vdW": -0.09, "HSE06-D3(BJ)": 0.1, "ωB97M-V": 0.13, "spread": "0.31 eV (172%)"}, "vibrations": "calculated", "desorption": {"log10_rate_constant_per_second": {"r²SCAN+rVV10": ["at once", "at once", "at once"], "rev-vdW-DF2": ["at once", "at once", "at once"], "optB88-vdW": ["at once", "at once", "at once"], "HSE06-D3(BJ)": ["at once", "at once", "at once"], "ωB97M-V": ["at once", "at once", "at once"]}}}, "fastest_reaction_by_r²SCAN+rVV10_at_250_C": {"equation": "Mo(NMe₂)₃* + H₂ → MoH(NMe₂)₂* + HNMe₂", "sort": "transfer of its hydrogen to the fragment's NMe₂", "lengths_at_its_top_Å": {"H–H, parting": 1.09, "H–N, forming": 1.28, "Mo–H, forming": 1.83}, "barrier_eV": {"r²SCAN+rVV10": 1.02, "rev-vdW-DF2": 1.05, "optB88-vdW": 1.08, "HSE06-D3(BJ)": 0.81, "ωB97M-V": 0.79, "spread": "0.29 eV (28%)"}, "top_eV": {"r²SCAN+rVV10": 0.84, "rev-vdW-DF2": 0.93, "optB88-vdW": 0.99, "HSE06-D3(BJ)": 0.91, "ωB97M-V": 0.92, "spread": "0.15 eV (18%)"}, "reaction_energy_with_the_by_product_in_the_gas_eV": {"r²SCAN+rVV10": 0.84, "rev-vdW-DF2": 0.89, "optB88-vdW": 0.98, "HSE06-D3(BJ)": 0.77, "ωB97M-V": 0.74, "spread": "0.24 eV (29%)"}, "desorption_barrier_of_the_by_product_eV": {"r²SCAN+rVV10": 0.76, "rev-vdW-DF2": 0.66, "optB88-vdW": 0.7, "HSE06-D3(BJ)": 0.56, "ωB97M-V": 0.8, "spread": "0.24 eV (32%)"}, "vibrations": "calculated", "log10_prefactor_per_second_at_250_C": 13.8}, "log10_rate_of_the_fastest_reaction_per_site_per_second": {"r²SCAN+rVV10": [-6.8, -4.7, -3.3], "rev-vdW-DF2": [-8.0, -5.7, -4.2], "optB88-vdW": [-8.6, -6.2, -4.6], "HSE06-D3(BJ)": [-7.6, -5.4, -3.9], "ωB97M-V": [-7.8, -5.6, -4.1], "spread": [1.8, 1.5, 1.3]}, "notes_on_the_results": {"doubts": ["The bound molecule has a bond far longer than in the gas (H–H, by 23%), so it's only loosely called whole.", "D3's coefficients for Mo switch near these structures, by a step of about 0.09 eV for each such atom, so HSE06-D3(BJ)'s values are less sure."]}}}, "comparison": {"about": "These are calculated steps on ideal slabs, and no forecast of whether or where a film grows, even where the methods agree. A rule that we built on such steps called 22 of 50 published cases of selective deposition rightly (44%), where always saying “no selectivity” gets 25. What follows comes from the same states as the rates above. The precursor's uptake is how often an empty site gains it for at least a second. Where the bound molecule stays that long, every collision is assumed to count, less any that a calculated saddle before that state turns back. Otherwise it's the collisions times the chance of its likeliest reaction that leaves its central atom there. It has a range where a product can fall back or carry that atom off, or where the whole molecule, if it ignored its neighbours, would fill most sites but leaves within a second, as the further step that uses that state up takes a second or no time. Where r²SCAN+rVV10 has a by-product leave within that second, its calculated exit is the further step, and gives no range.", "log10_of_the_precursor's_uptake_on_Pt(111)_over_that_on_SiO₂": {"r²SCAN+rVV10": [0.0, 0.0, 0.0], "rev-vdW-DF2": [0.0, 0.0, 0.0], "optB88-vdW": [0.0, 0.0, 0.0], "spread": [0.0, 0.0, 0.0]}, "at_250_C": "By r²SCAN+rVV10, on Pt(111) the precursor binds by 4.3 eV and stays, and is assumed to be taken up at every collision, which is an upper limit, as any barrier on its way in is left out. On SiO₂ the precursor is taken up by reacting (O–H* + Mo(NMe₂)₄ → O–Mo(NMe₂)₃* + HNMe₂), at about 10^4 s⁻¹. On SiO₂ DFT didn't search for a barrier on the way to that path's start, so the rate may be too high. Its calculated uptake is within tenfold on the two by all 3 methods. It's over 1 s⁻¹ on both by all 3 methods."}, "run_times": {"about": "Measured hours of all the calculations that this pair draws on, most of which other records share. A card is a GPU.", "programs": ["dft", "dft", "PET-MAD-S 1.6.0", "simple-dftd3 1.7"], "r²SCAN+rVV10": {"core_hours": 2601.98}, "rev-vdW-DF2": {"core_hours": 47.96}, "optB88-vdW": {"core_hours": 79.06}, "HSE06-D3(BJ)": {"core_hours": 20.15, "card_hours": 0.04}, "ωB97M-V": {"core_hours": 35.13, "card_hours": 0.09}, "searches, and other runs": {"core_hours": 187.17, "card_hours": 0.1}}}